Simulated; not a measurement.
{"formula": "Mo3B2", "space_group": "P4/mbm", "property": "core-level shift in X-ray photoemission", "of": {"line": "Mo 3d", "reference": "molybdenum, in space group 229"}, "method": {"name": "r²SCAN without spin–orbit coupling, with a core electron lifted to the Fermi level on one atom in a supercell of 40 atoms, and the valence electrons relaxed (ΔSCF). Our own script subtracts the reference crystal's result", "program": "VASP 6.6.1", "known_error": "In our tests on 43 lines of metals it missed the measured shifts by 0.3 eV on average, and Pd's and Pt's in intermetallics were about 0.6 too high."}, "notes": ["The sites of Mo are numbered as the structure lists them, and a value without a site is the mean over its atoms.", "A positive shift is a higher binding energy than the reference's. The initial-state part is from the level's depth in the ground state, and the screening part is positive where the hole is screened less well than in the reference. Satellites, vibrations and surfaces are left out.", "The level's depth is from the crystal's own cell, and the screening part from two runs of the supercell with the same settings, with the hole and without. There the hole's atom is a species of its own, and the others may have softer PAW files.", "The reference was calculated at its measured structure."], "structure": {"cell": {"a": 6.01, "c": 3.145}, "sites": [["Mo", "2a", 0, 0, 0], ["Mo", "4h", 0.1729, 0.6729, 0.5], ["B", "4g", 0.3877, 0.8877, 0]], "relaxed_in": "r²SCAN", "starting_structure": "a calculated one from the Materials Project"}, "values": {"binding_energy_from_the_fermi_level_eV": 227.99, "binding_energy_shift_eV": 0.09, "initial_state_part_eV": 0.2, "screening_part_eV": -0.11, "binding_energy_from_the_fermi_level_by_site_eV": {"Mo1": 227.68, "Mo2": 228.14}, "binding_energy_shift_by_site_eV": {"Mo1": -0.22, "Mo2": 0.24}, "initial_state_part_by_site_eV": {"Mo1": -0.11, "Mo2": 0.35}, "screening_part_by_site_eV": {"Mo1": -0.11, "Mo2": -0.1}, "counted_from": "the Fermi level", "reference_counted_from": "the Fermi level"}, "ground_state": {"method": "r²SCAN", "program": "our DFT code", "energy_above_hull_meV_per_atom": 21, "magnetic_order": "none"}, "run_times": {"this_property": ["VASP, r²SCAN ground state with its core levels, 2 runs: 26 s (1 atom, 24×24×24 k-mesh) and 1.9 min (10 atoms, 704 k-points) on 16 vCPUs (AMD EPYC).", "VASP, r²SCAN ΔSCF core-level binding energy from a ground state and a core-hole run, 3 runs: from 4.3 min (27 atoms, 4×4×4 k-mesh) to 11 min (40 atoms, 75 k-points) on 16 vCPUs, summing to 22 min.", "Together these used 6.5 vCPU-hours.", "Its runs, timed or not, include those on its reference."]}}